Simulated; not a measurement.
{"material": "Fm-3m Pd(111) on P6₃/mmc Sr(0001)", "family": "joints between two conductors", "design": {"substrate": "Sr", "film": "Pd", "fit": 1}, "method": "One abrupt interface between two stoichiometric slabs in vacuum, at 0 K, with the film strained to the substrate. Indices are on the axes of each space group's standard setting. Each crystal was relaxed beforehand in r²SCAN+rVV10 in VASP. The learned potential PET-MAD ranked its faces and endings, and with D3 chose the arrangement, and but for magnetic metals and some other magnets set the film's thinning and inner displacements and each slab's far face, which DFT holds as they are. r²SCAN+rVV10 in our DFT code (PAW, 480 eV, dipole correction) relaxed up to 6 Å on each side of the interface, and the same atoms of each slab alone, for up to three pairs of endings. The values are those of the pair with the highest work of separation less the cost of its two cuts, which is the potential's less what the bare slabs gain in DFT.", "check_against_measurements": {"summary": "The works were compared with published values for 30 pairs. The 6 pairs of solid elements, whose values rest on estimated surface energies, were 0.27 J/m² off (root mean square), but the 24 of a metal on a carbide, nitride or boride, mostly measured as liquid drops and then raised by 28% (the median by which the solid metals' calculated surface energies exceed their liquids' measured surface tensions), were 1.3 J/m² too high on average, and their differences hardly beat predicting none (1.15 against 1.26 J/m²). The work functions of 41 faces, nearly all of elements, were 0.31 eV off, and 0.11 eV too low on average. Works between other compounds, and the distance, are unchecked. About a fifth of the library was added after this comparison: most of its magnets, ordered alloys and semimetals, every crystal of over 24 atoms, and those with Pr, Nd or a noble gas.", "properties": {"work of separation": {"bar": "missed, with an error in a change of 1.18 J/m², against a bar of 0.45 and 1.44 for predicting no change", "least_change_taken_as_resolved": "1.45 J/m²"}, "contact potential": {"bar": "missed, with an error in a change of 0.41 eV, against a bar of 0.30 and 0.82 for predicting no change", "least_change_taken_as_resolved": "0.45 eV"}}}, "warnings": ["Nothing tests how far the two crystals would react in time, or whether this interface could be grown. Other faces, endings or oxygen contents can give very different values."], "substrate": {"formula": "Sr", "space_group": "P6_3/mmc", "lattice_lengths_A": [4.275, 4.275, 7.102], "face": "(0001)", "cells_in_the_ending": 1, "outer_planes_before_relaxing": "Sr, Sr at 3.6 Å", "bare_work_function_eV": 2.82}, "film": {"formula": "Pd", "space_group": "Fm-3m", "lattice_lengths_A": [3.897, 3.897, 3.897], "face": "(111)", "cells_in_the_ending": 1, "outer_planes_before_relaxing": "Pd, Pd at 2.3 Å", "note": "The lattice lengths are the unstrained crystal's, and the bare levels the strained film's.", "bare_work_function_eV": 5.29}, "fit": "7 cells of Pd(111) on 3 of Sr(0001), with [2-31] along [1-100], in 47.5 Å² and 54 atoms; the film is strained by +1.6% and +1.6% in the plane and −1.3% along its normal", "values": {"work_of_separation_J_per_m2": 2.97, "shortest_distance_across_A": 2.61, "contact_potential_eV": 2.47}, "standard_errors": {}, "definitions": {"work_of_separation_J_per_m2": "The energy to part the interface into two relaxed slabs, with the film still strained.", "shortest_distance_across_A": "The shortest distance between an atom of the substrate and one of the film.", "contact_potential_eV": "The film's work function less the substrate's, on the bare faces that join."}, "search": ["the learned potential PET-MAD, with D3's dispersion, relaxed 32 placings, and has a work of separation of 2.97 J/m² for this one", "Sr ends, before relaxing and in one cell of its face, in Sr, Sr at 3.6 Å"], "other_endings": [], "bonding": "shortest distance across 2.61 Å (Pd–Sr, the film's atom first); contacts within 1.17 times their covalent radii and 0.7 Å of both atoms' shortest: Pd–Sr 14.7 per nm² at 2.61–2.93 Å", "structure": {"cell_A": [[0.0, 7.405, 0.0], [-6.413, -3.703, 0.0], [0.0, 0.0, 38.4]], "symbols": "Sr Sr Sr Sr Sr Sr Sr Sr Sr Sr Sr Sr Pd Pd Pd Pd Pd Pd Pd Pd Pd Pd Pd Pd Pd Pd Pd Pd Pd Pd Pd Pd Pd Pd Pd Pd Pd Pd Pd Pd Pd Pd Pd Pd Pd Pd Pd Pd Pd Pd Pd Pd Pd Pd", "substrate_atoms": 12, "positions_from_the_learned_potential_A": [[-4.27, 2.47, 7.17], [-2.13, 1.24, 10.62], [-4.29, 2.49, 14.11], [-2.14, 1.29, 17.77], [-6.4, -1.23, 7.17], [-4.27, -2.46, 10.62], [-0.01, 2.49, 14.11], [-4.27, -2.41, 17.77], [-2.13, 6.17, 7.17], [-6.41, 1.24, 10.62], [-2.15, -1.22, 14.12], [-0.01, 4.99, 17.83], [-4.76, 0.85, 31.23], [-5.98, -0.21, 29.01], [-0.79, 2.44, 26.82], [-4.76, 0.85, 24.63], [-5.96, -0.27, 22.46], [-6.27, 1.37, 20.44], [-2.01, 1.38, 31.23], [-3.23, 0.32, 29.01], [-4.45, -0.74, 26.82], [-2.01, 1.38, 24.6], [-3.25, 0.34, 22.37], [-3.57, 1.95, 20.13], [-2.93, -1.27, 31.23], [-4.14, -2.32, 29.01], [-5.37, 4.03, 26.82], [-2.95, -1.25, 24.62], [-4.14, -2.32, 22.35], [-4.44, -0.68, 20.09], [-5.67, -1.8, 31.23], [-0.48, 0.85, 29.01], [-1.7, -0.21, 26.82], [-5.67, -1.82, 24.62], [-0.5, 0.83, 22.38], [-0.74, 2.44, 20.09], [-0.18, 6.67, 31.23], [-1.4, 5.61, 29.01], [-2.62, 4.55, 26.82], [-0.18, 6.67, 24.64], [-1.45, 5.62, 22.47], [-1.71, -0.26, 20.13], [-1.09, 4.02, 31.23], [-2.31, 2.97, 29.01], [-3.54, 1.91, 26.82], [-1.09, 4.02, 24.63], [-2.29, 2.97, 22.36], [-2.57, 4.53, 20.09], [-3.84, 3.49, 31.23], [-5.06, 2.44, 29.01], [-6.28, 1.38, 26.82], [-3.82, 3.51, 24.62], [-5.03, 2.48, 22.48], [-5.42, 3.99, 20.15]], "relaxed_positions_A": [[-4.27, 2.47, 7.17], [-2.13, 1.24, 10.62], [-4.28, 2.49, 14.12], [-2.13, 1.3, 17.77], [-6.4, -1.23, 7.17], [-4.27, -2.46, 10.62], [-0.0, 2.49, 14.12], [-4.26, -2.4, 17.8], [-2.13, 6.17, 7.17], [-6.41, 1.24, 10.62], [-2.14, -1.22, 14.12], [-0.01, 4.98, 17.84], [-4.76, 0.84, 31.25], [-5.98, -0.21, 29.03], [-0.79, 2.43, 26.84], [-4.76, 0.85, 24.65], [-5.97, -0.27, 22.47], [-6.28, 1.38, 20.44], [-2.01, 1.37, 31.25], [-3.23, 0.32, 29.03], [-4.45, -0.74, 26.84], [-2.01, 1.38, 24.62], [-3.25, 0.34, 22.39], [-3.58, 1.96, 20.13], [-2.93, -1.27, 31.25], [-4.15, -2.33, 29.03], [-5.37, 4.02, 26.84], [-2.95, -1.26, 24.64], [-4.14, -2.32, 22.36], [-4.45, -0.67, 20.11], [-5.68, -1.8, 31.25], [-0.48, 0.84, 29.03], [-1.7, -0.21, 26.84], [-5.67, -1.82, 24.63], [-0.5, 0.83, 22.4], [-0.74, 2.45, 20.08], [-0.18, 6.66, 31.25], [-1.4, 5.61, 29.03], [-2.62, 4.55, 26.84], [-0.18, 6.67, 24.66], [-1.45, 5.62, 22.48], [-1.72, -0.26, 20.13], [-1.1, 4.02, 31.25], [-2.31, 2.96, 29.03], [-3.54, 1.9, 26.84], [-1.09, 4.01, 24.65], [-2.29, 2.97, 22.38], [-2.56, 4.53, 20.1], [-3.84, 3.49, 31.25], [-5.06, 2.43, 29.03], [-6.28, 1.38, 26.84], [-3.82, 3.51, 24.64], [-5.03, 2.48, 22.49], [-5.43, 3.99, 20.16]], "largest_force_eV_per_A": 0.014}, "run_times": ["structure search with the learned potential PET-MAD and D3 (54 atoms): 70 s on 16 vCPUs (AMD EPYC).", "r²SCAN+rVV10 relaxation of a slab in our DFT code, 2 runs (42 to 54 atoms): 54 to 170 s each on 16 vCPUs (Intel Xeon).", "r²SCAN+rVV10 single point of a slab in our DFT code, 2 runs (42 to 54 atoms): 150 to 180 s each on 16 vCPUs (Intel Xeon).", "r²SCAN+rVV10 relaxation of a slab in our DFT code (12 atoms): 18 s on 16 vCPUs (AMD EPYC).", "r²SCAN+rVV10 single point of a slab in our DFT code (12 atoms): 33 s on 16 vCPUs (AMD EPYC)."]}